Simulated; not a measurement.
{"formula": "TiCoBi", "space_group": "F-43m", "property": "lattice thermal conductivity", "of": {"temperature_K": 600}, "method": {"name": "the phonons' Boltzmann equation with three-phonon, four-phonon and isotope scattering, and wave-like tunnelling between branches, on forces from r²SCAN", "program": "The DFT code, phono3py 4.13 and FourPhonon 1.3, with our own scripts for the force constants", "known_error": "In our test of r²SCAN near 300 K on 44 crystals that are bonded in three dimensions, it lay typically 13% above single crystals' measured values and 50% above polycrystals', and one in ten was off by a factor of 2."}, "notes": ["The conductivity is a mean over directions, for the perfect lattice as it is at 0 K, whether or not that survives to this temperature.", "The force constants were fitted to the forces in 78 randomly displaced supercells, with Born charges found by perturbation theory with r²SCAN.", "The strongest bonds set the cubic forces' share, which says little of a loosely held atom.", "The carriers' medians are weighted by the heat that each mode carries, and that of the free path needn't be the product of the other two. These medians follow whichever modes still carry the heat, so more scattering can raise them.", "Branches are counted from the lowest at each wavevector.", "The phonons' mesh has 4,913 wavevectors, and a listed mode's share of the heat is that of all its equivalent wavevectors together. The modes nearest Γ also stand for the longer waves that the mesh misses, so their shares, and those of the lowest frequencies, depend on the mesh. The four-phonon rates are sampled at random, so the lifetime and share of a mode that is scattered mostly that way can be far off.", "Tunnelling between branches is in the conductivity, and is left out of the shares of the heat and of the medians.", "The grains' walls are taken to scatter every phonon.", "The crystal is taken as perfectly ordered, and any mixing of its elements on one kind of site, as in a solid solution, would usually lower the conductivity, and greatly if their masses differ widely.", "Wavevectors q are in the reciprocal axes of the conventional cell.", "The vibrations are calculated without spin–orbit coupling, which can shift them with such heavy atoms.", "The remaining notes are on the crystal's structure and ground state.", "r²SCAN puts the magnetic metals Cr, Fe and Co too low in energy beside many of their compounds, so one that has been made can seem unstable, most of all where that element is among its competing phases."], "caution": "The crystal's structure or ground state is in some doubt; see the notes after the results.", "structure": {"cell": {"a": 5.987}, "sites": [["Ti", "4a", 0, 0, 0], ["Co", "4c", 0.25, 0.25, 0.25], ["Bi", "4b", 0.5, 0.5, 0.5]], "relaxed_in": "r²SCAN", "starting_structure": "a calculated one, made by putting other elements into a structure from the Materials Project or the Crystallography Open Database and relaxing it with the learned potential PET-OMat"}, "values": {"conductivity_W_per_m_K": 10, "isotopically_pure_conductivity_W_per_m_K": 10, "conductivity_in_100_nm_grains_W_per_m_K": 7.1, "frequency_below_which_heat_is_carried_in_100_nm_grains_cm-1": {"50%": 77, "90%": 205}, "percent_of_heat_by_the_lowest_three_branches_in_100_nm_grains": 88, "lattice_thermal_diffusivity_mm2_per_s": 4.5, "isochoric_heat_capacity_MJ_per_m3_K": 2.27, "heat_carriers": {"median_free_path_nm": 39, "median_speed_km_per_s": 2.2, "median_lifetime_ps": 16, "percent_of_heat_capacity_that_carries_half_the_heat": 3.3}, "frequency_below_which_heat_is_carried_cm-1": {"50%": 71, "90%": 114}, "percent_of_heat_by_frequency_cm-1": {"0 to 50": 21, "50 to 75": 35, "75 to 100": 28, "100 to 125": 7, "125 to 150": 0, "150 to 175": 0, "175 to 200": 1, "200 to 225": 4, "over 225": 4}, "percent_of_heat_by_branch": {"1": 26, "2": 32, "3": 33, "4": 1, "5": 1, "6": 2, "7 to 9": 4}, "modes_that_carry_the_most_heat": [{"branch": 3, "at": "q = (1/17, 1/17, 1/17)", "equivalent_wavevectors": 8, "frequency_cm-1": 26, "speed_km_per_s": 4.6, "lifetime_ps": 82, "percent_of_heat": 3.9}, {"branch": 3, "at": "q = (3/17, 3/17, 1/17)", "equivalent_wavevectors": 24, "frequency_cm-1": 64, "speed_km_per_s": 4.0, "lifetime_ps": 35, "percent_of_heat": 2.5}, {"branch": 3, "at": "q = (3/17, 1/17, 1/17)", "equivalent_wavevectors": 24, "frequency_cm-1": 52, "speed_km_per_s": 4.6, "lifetime_ps": 22, "percent_of_heat": 2.3}, {"branch": 3, "at": "q = (4/17, 2/17, 0)", "equivalent_wavevectors": 24, "frequency_cm-1": 68, "speed_km_per_s": 4.2, "lifetime_ps": 26, "percent_of_heat": 2.1}, {"branch": 3, "at": "q = (4/17, 2/17, 2/17)", "equivalent_wavevectors": 24, "frequency_cm-1": 72, "speed_km_per_s": 4.0, "lifetime_ps": 24, "percent_of_heat": 1.7}, {"branch": 3, "at": "q = (5/17, 3/17, 1/17)", "equivalent_wavevectors": 48, "frequency_cm-1": 85, "speed_km_per_s": 3.6, "lifetime_ps": 14, "percent_of_heat": 1.6}, {"branch": 3, "at": "q = (2/17, 2/17, 0)", "equivalent_wavevectors": 12, "frequency_cm-1": 43, "speed_km_per_s": 4.4, "lifetime_ps": 32, "percent_of_heat": 1.6}, {"branch": 3, "at": "q = (5/17, 1/17, 1/17)", "equivalent_wavevectors": 24, "frequency_cm-1": 80, "speed_km_per_s": 4.1, "lifetime_ps": 17, "percent_of_heat": 1.3}], "heat_capacity_weighted_anharmonic_linewidth_percent_of_frequency": 0.91, "cubic_forces_at_classical_thermal_displacements_percent_of_harmonic": 20, "four_phonon_percent_of_heat_carrying_phonons_scattering": 20, "tunnelling_percent_of_conductivity": 1}, "ground_state": {"method": "r²SCAN", "program": "dft", "energy_above_hull_meV_per_atom": 1, "magnetic_order": "none"}, "notes_on_the_results": {"notes": ["The conductivity would be 31% higher without four-phonon scattering, and 4% lower in the relaxation-time approximation.", "Our own correction for the longest sound waves, which phono3py's mesh samples poorly, gives 5% of the conductivity.", "By the fitted force constants, the lowest optical mode at Γ is 205 cm⁻¹, with 45% of its kinetic energy on Ti, 33% on Bi and 23% on Co; and the lowest mode of the waves that double the cell, at X, is 68 cm⁻¹, moving the atoms mostly across the wavevector, with 75% of its kinetic energy on Bi, 14% on Co and 11% on Ti. A mode can be low because its atoms are heavy, so these shares needn't show which atom is held most loosely.", "A separate calculation of its harmonic spectrum, by frozen waves, found no imaginary mode at its own wavevectors.", "The remaining notes are on the crystal's structure and ground state.", "Spin–orbit coupling narrows the gap in r²SCAN little, if at all. In our tests on such compounds of Pb, Bi or Po, that gap was typically 20 to 30% narrower than HSE06's, which may itself be too wide."]}, "run_times": {"this_property": ["Drawing of randomly displaced supercells: 1 s on 4 vCPUs (AMD EPYC).", "r²SCAN single point, 76 runs: from 11 s (18 atoms, 18 k-points) to 43 s (30 atoms, 16 k-points) on 4 vCPUs (AMD EPYC), summing to 32 min.", "r²SCAN single point, 6 runs (30 atoms): from 13 s (18 k-points) to 32 s (48 k-points) on 16 vCPUs (AMD EPYC), summing to 2.3 min.", "r²SCAN DFPT permittivity and Born charges with their ground state (3 atoms, 7×7×7 k-mesh, further k-points of its own for the field's response): 7 s on 4 vCPUs (AMD EPYC).", "phono3py and FourPhonon, phonon Boltzmann transport with three-phonon scattering and randomly sampled four-phonon processes, after a fit of force constants to given forces (3 atoms, 4,913 three-phonon q-points): 79 s on 16 vCPUs (Intel Xeon).", "Together these used 3.1 vCPU-hours."]}}